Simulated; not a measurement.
{"formula": "SrPd4Sn2", "space_group": "P4_2/mnm", "property": "relaxed structure and formation energy", "method": {"name": "r²SCAN", "program": "dft", "known_error": "On alloys and other crystals with few anions or none in our tests, it missed measured formation enthalpies by 0.05 eV per atom and volumes by 1.5% on average. Its competing phases and elements may have used any of our builds. Put on one zero, their energies agreed within 0.13 meV per atom in nine of ten, but about one magnetic run in fifty ended in another state."}, "notes": ["A learned potential took the relaxation's first steps, and DFT finished it. No distortion of lower symmetry was looked for, except any that an order of spins or orbitals brings, so the crystal may be unstable against one.", "The values with spin–orbit coupling rest on a further run, with no atom moved. All the others leave it out.", "The hull is built from a list of measured and predicted phases of these elements, in the same method. Most of those were relaxed by a learned potential and then loosely by DFT, which in a few left the potential's cell as it was.", "In our tests the cohesive energies of 22 transition metals missed by 0.4 eV per atom on average, and a compound carries its elements' errors in proportion.", "The states at the Fermi level are averaged over about 0.1 eV.", "The formation energy is relative to fcc Sr (ferromagnetic in r²SCAN, unlike the real metal; the moments lower that metal by about 8 meV per Sr atom), fcc Pd (ferromagnetic in r²SCAN, unlike the real metal; the moments lower that metal by about 10 meV per Pd atom) and grey Sn.", "r²SCAN puts grey tin, the reference for Sn, about 0.1 eV per atom too far below white tin, the metal (against the real difference in Mehl et al., arXiv:2010.07168). So a metal's formation energy can be about 0.1 eV too high for each Sn atom, as our fit to measured intermetallics also finds, with a wide scatter. That changes its energy above the hull only where elemental Sn is a competing phase."], "structure": {"cell": {"a": 8.27, "c": 4.121}, "sites": [["Sr", "2a", 0, 0, 0], ["Pd", "8i", 0.1593, 0.5803, 0], ["Sn", "4f", 0.2758, 0.2758, 0]], "relaxed_in": "r²SCAN", "before_relaxation": {"source": "a calculated one from the Alexandria database", "space_group": "P4_2/mnm", "cell": {"a": 8.255, "c": 4.227}, "sites": [["Sr", "2a", 0, 0, 0], ["Pd", "8i", 0.1579, 0.5837, 0], ["Sn", "4f", 0.2772, 0.2772, 0]]}}, "values": {"formation_energy_eV_per_atom": -0.605, "energy_above_hull_meV_per_atom": 73, "cohesive_energy_eV_per_atom": 4.14, "band_gap_eV": 0.0, "states_at_fermi_level_per_eV_per_atom": 0.56, "unenhanced_sommerfeld_coefficient_mJ_per_K2_per_mol_of_atoms": 1.33, "density_g_per_cm3": 8.85, "volume_Å3_per_atom": 20.13, "magnetic_order": "none", "formation_energy_with_spin_orbit_eV_per_atom": -0.602, "band_gap_with_spin_orbit_eV": 0.0, "states_at_fermi_level_with_spin_orbit_per_eV_per_atom": 0.57, "dimensions_of_bonding": 3, "is_polar": false, "nearest_neighbours_Å": {"Pd–Sn": 2.67, "Sr–Sn": 3.23}, "neighbours": {"Sr": "6 Sn (2 at 3.23 and 4 at 3.33 Å), 12 Pd (8 at 3.55 and 4 at 3.71 Å) and 2 Sr at 4.12 Å", "Pd": "3 Sn (2 at 2.67 and 1 at 2.70 Å), 6 Pd (4 at 2.93, 1 at 2.95 and 1 at 3.05 Å) and 3 Sr (2 at 3.55 and 1 at 3.71 Å)", "Sn": "6 Pd (4 at 2.67 and 2 at 2.70 Å) and 3 Sr (1 at 3.23 and 2 at 3.33 Å)"}, "lowest_mixture_of_other_formulas": [{"formula": "Sr2Pd9Sn3", "space_group": "Cmcm", "share_of_atoms": 0.571, "formation_energy_eV_per_atom": -0.64, "structure_is_by_analogy": true}, {"formula": "SrPd2Sn2", "space_group": "P2_1/m", "share_of_atoms": 0.306, "formation_energy_eV_per_atom": -0.747, "structure_is_from": "OQMD"}, {"formula": "Pd2Sn", "space_group": "Pnma", "share_of_atoms": 0.122, "formation_energy_eV_per_atom": -0.528, "structure_is_from": "the Materials Project"}], "energy_above_that_mixture_meV_per_atom": 53}, "notes_on_the_results": {"notes": ["The crystal lies 73 meV per atom above another structure of this formula, one built by analogy with a form of SrNi₄Sn₂, in space group I4/mcm. That structure has a formation energy of −0.678 eV per atom and 20.2 Å³ per atom, and is listed with 14 atoms in its primitive cell. On its own mesh of k-points, that structure's gap is zero in r²SCAN.", "No lower state came from starting with parallel spins."]}, "run_times": {"relaxation_and_ground_state": ["The learned potential PET-MAD, first guess at the structure, which DFT may not use (14 atoms): 14 s on 4 vCPUs (AMD EPYC).", "r²SCAN single point, 5 runs (14 atoms): from 20 s (108 k-points, light settings) to 45 s (300 k-points) on 4 vCPUs (Intel Xeon), summing to 2.7 min.", "r²SCAN relaxation (14 atoms, 160 k-points, 5 steps): 17 s on 16 vCPUs (Intel Xeon).", "r²SCAN single point with band energies (14 atoms, 160 k-points, bands at 103 k-points): 36 s on 16 vCPUs (Intel Xeon).", "r²SCAN single point with density of states (14 atoms, 64 k-points, 512-point k-mesh for the density of states): 46 s on 4 vCPUs (Intel Xeon).", "r²SCAN+SOC single point with density of states (14 atoms, 64 k-points, 512-point k-mesh for the density of states): 45 s on 16 vCPUs (Intel Xeon).", "Together these used 41 vCPU-minutes."]}}